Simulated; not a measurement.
{"formula": "Cs2Hg6S7", "space_group": "P4_2nm", "property": "the gap in a hybrid that is tuned to an exact condition in this crystal", "method": {"name": "an optimally tuned hybrid, starting from the crystal as relaxed in r²SCAN+rVV10", "program": "Our DFT code; Quantum ESPRESSO 7.5 and the patched development version 8.0dev_s227 for the tuning; Wannier90 4.0.3", "run_in": "an optimally tuned hybrid with spin–orbit coupling", "in_general": "It is a PBE-based variant of Wing et al.'s hybrid (arXiv:2012.03278). Exact exchange has a share 1/ε∞ at long range. At short range it is tuned until removing an electron from a valence Wannier function costs its level's depth. Elements beyond Ni bring spin–orbit coupling. On 16 simple solids' measured cells, ours missed measured gaps by 0.13 eV on average, 0.4 at worst, allowing for omitted zero-point motion. Quantum ESPRESSO gives the energies, Wannier90 the function, pydefect the images' term and our DFT code the bands. Our own scripts find the share and the function's level and spread, and take spin–orbit coupling and off-mesh edges from a simpler hybrid.", "caveats": ["With r²SCAN's permittivity in place of a hybrid's, this version's gaps lay 0.1 eV under the published method's on average in 16 solids, and 0.3 eV under at most."]}, "notes": ["The crystal as relaxed in r²SCAN+rVV10 was calculated, with no atom moved, in a hybrid based on PBE whose share of exact exchange changes smoothly with the distance between electrons, from one value to another, and is half-way at 1.3 Å. That distance, set by a range parameter of 0.2 per bohr, is held fixed. Quantum ESPRESSO and Wannier90 tuned the share, and our DFT code gave the bands.", "The share at short range was tuned on a Wannier function of the topmost isolated valence bands (21 per formula unit), the one whose mean level was highest in a first trial. Its centre is at S, and its spread is 2.84 Å².", "None of the solids behind this hybrid's stated error has an element beyond Ba, so its error here may be larger."], "values": {"band_gap_by_the_optimally_tuned_hybrid_in_eV": 1.92, "excess_of_the_least_direct_gap_over_the_band_gap_by_the_optimally_tuned_hybrid_in_eV": 0, "tuned_share_of_exact_exchange_at_short_range_in_%": 30.4, "spread_of_the_Wannier_function_that_it's_tuned_on_in_Å²": 2.84}, "structure": {"cell": {"a": 14.006, "c": 4.173}, "sites": [["Cs", "4c", 0.1694, 0.1694, 0], ["Hg", "4c", 0.4014, 0.4014, 0.1083], ["Hg", "8d", 0.0749, 0.652, 0.0085], ["S", "2a", 0, 0, 0.284], ["S", "4c", 0.3163, 0.3163, 0.5061], ["S", "8d", 0.0205, 0.3062, 0.5077]], "relaxed_in": "r²SCAN+rVV10", "starting_structure": "a measured one from the Crystallography Open Database"}, "notes_on_the_results": {"notes": ["At long range the share is 15.2%, the inverse of the electronic permittivity, which by perturbation theory in r²SCAN is 6.60, the mean of the principal values 6.37, 6.37 and 7.05.", "In exact theory, taking an electron out of the highest filled level costs just that level's depth. A solid's bands are too spread out to show whether a hybrid obeys this, so it is asked of the function. In a cell of 90 atoms, with 0.23 eV added for the hole's periodic images, taking the electron out cost 0.08 eV more than the depth at a share of 26%, and 0.01 eV less than the depth at a share of 31%. A straight line through those gives the tuned share, 30.4%. An error of a tenth in the images' term would move that by 1.2 points.", "Band gap in the tuned hybrid, with spin–orbit coupling: 1.92 eV, direct, at Γ. Without the coupling the band gap is 1.93 eV. The change that the coupling makes was found on a coarser k-mesh."]}, "run_times": {"this_calculation": ["Our DFT code, r²SCAN DFPT permittivity and Born charges with their ground state (30 atoms, 32 k-points, 108-point k-mesh for the density and further k-points of its own for the field's response): 16 min on 16 vCPUs (Intel Xeon).", "pydefect, image-charge correction: 2 s on 4 vCPUs (AMD EPYC).", "Our DFT code, PBE-based global hybrid single point (30 atoms, 12 k-points): 4.7 min on 32 vCPUs (Intel Xeon).", "Our DFT code, PBE-based global hybrid single point (30 atoms, 4 k-points): 2.1 min on 16 vCPUs (Intel Xeon).", "Our DFT code, PBE-based global hybrid single point with band energies (30 atoms, 12 k-points, bands at 1 k-point): 5.8 min on 32 vCPUs (Intel Xeon).", "Our DFT code, PBE-based global hybrid single point with band energies (30 atoms, 4 k-points, bands at 2 k-points): 3.1 min on 16 vCPUs (Intel Xeon).", "Our DFT code, range-separated hybrid single point (30 atoms, 12 k-points): 5.2 min on 32 vCPUs (Intel Xeon).", "Our DFT code, range-separated hybrid single point (30 atoms, 4 k-points): 2.2 min on 16 vCPUs (Intel Xeon).", "Our DFT code, r²SCAN+SOC single point with band energies (30 atoms, 16 k-points, with a search for the band edges over many further k-points): 79 s on 16 vCPUs (Intel Xeon).", "Our DFT code, PBE-based global hybrid+SOC single point with band energies (30 atoms, 4 k-points, bands at 1 k-point): 41 min on 16 vCPUs (Intel Xeon)."]}}